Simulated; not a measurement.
{"formula": "CaC2O2N2", "space_group": "R3c", "property": "electronic permittivity and Born charges", "method": {"name": "HSE06 perturbation theory, with the ions held, on the structure from r²SCAN", "program": "dft", "known_error": "In our tests of HSE06 on 19 crystals without moments, the electronic permittivity was typically 2% from the measured one, and at worst 35% too low."}, "notes": ["The indices and the reflectance, at normal incidence, hold well below the gap and above the vibrations, and the polarisability is by Clausius and Mossotti's relation. A single permittivity is a mean over directions, and the single index and the reflectance follow from the mean electronic permittivity. The principal indices are listed lowest first, and the birefringence is their spread.", "Tensors have x along a and y in the plane of a and b, and a Born tensor is that of the atom at its site's listed position, with a row for each direction of the field. An element's sites are numbered in the structure's order.", "The structure's stability wasn't tested in HSE06.", "The remaining notes are on the crystal's structure and ground state.", "The gap in r²SCAN is typically 20 to 30% too narrow, by our tests."], "structure": {"cell": {"a": 11.503, "c": 12.074}, "sites": [["Ca", "18b", 0.0063, 0.3585, 0], ["C", "18b", 0.122, 0.0158, 0.1428], ["C", "18b", 0.1307, 0.0441, 0.883], ["O", "18b", 0.1261, 0.4242, 0.8152], ["O", "18b", 0.1663, 0.4086, 0.5448], ["N", "18b", 0.0165, 0.1263, 0.6417], ["N", "18b", 0.0461, 0.1353, 0.3842]], "relaxed_in": "r²SCAN", "starting_structure": "a calculated one from the Materials Project"}, "values": {"electronic_permittivity": 3.04, "refractive_index": 1.74, "principal_refractive_indices": [1.542, 1.835, 1.835], "birefringence": 0.292, "reflectance_below_the_gap": 0.073, "electronic_polarisability_Å3_per_formula_unit": 7.42, "electronic_permittivity_tensor": [[3.37, 0, 0], [0, 3.37, 0], [0, 0, 2.38]], "born_charges_e": [{"site": "Ca", "mean": 2.61, "tensor": [[2.78, -0.11, -0.14], [0.46, 2.79, -0.17], [-0.02, 0.02, 2.26]]}, {"site": "C1", "mean": 1.91, "tensor": [[3.22, 0.19, 0.1], [0.23, 1.96, 0.01], [0.02, 0, 0.54]]}, {"site": "C2", "mean": 1.89, "tensor": [[3.03, 0.5, -0.07], [0.35, 2.14, -0.02], [-0.02, 0.01, 0.51]]}, {"site": "O1", "mean": -1.73, "tensor": [[-1.36, -0.67, -0.06], [-0.8, -2.68, 0.02], [-0.05, -0.07, -1.14]]}, {"site": "O2", "mean": -1.68, "tensor": [[-1.27, -0.41, 0.12], [-0.34, -2.79, 0.02], [0.12, 0.05, -0.99]]}, {"site": "N1", "mean": -1.48, "tensor": [[-2.39, -0.34, 0.02], [-0.3, -1.48, -0.02], [0, 0.02, -0.57]]}, {"site": "N2", "mean": -1.51, "tensor": [[-2.54, -0.05, -0.04], [-0.18, -1.4, 0.02], [-0.04, 0, -0.6]]}]}, "ground_state": {"method": "r²SCAN", "program": "dft", "energy_above_hull_meV_per_atom": 6, "magnetic_order": "none"}, "run_times": {"this_property": ["HSE06 single point (42 atoms, 2×2×2 k-mesh): 21 s on 16 vCPUs (AMD EPYC).", "HSE06 DFPT permittivity and Born charges with their ground state (42 atoms, 2×2×2 k-mesh): 6.2 min on 16 vCPUs (AMD EPYC).", "Together these used 1.7 vCPU-hours."]}}